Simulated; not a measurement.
{"formula": "KAgRe2O8", "space_group": "C2/m", "property": "refractive index and optical absorption", "method": {"name": "r²SCAN by independent particles, moved to HSE06's gap, without excitons, local fields, phonons or spin–orbit coupling", "program": "dft", "known_error": "In our tests on 54 crystals with direct gaps over 1.2 eV, it missed the refractive index measured below the gap by 3% on average, while Abbe numbers were about a quarter too high, and absorption near the edge was often only half the measured."}, "notes": ["If p, d or f levels of Re form a band edge, spin–orbit coupling mixes them, which can brighten a weak or forbidden transition, though not one that parity forbids, and can shrink the spread between polarisations.", "The onsets share the error of HSE06's gap. In our tests on 35 oxides of early transition metals to which it gave over 4 eV, HSE06's gap was always wider than the measured one, mostly an edge of absorption, by 1.0 eV on average.", "Coordinates of k are in the reciprocal axes of the conventional cell.", "The remaining notes are on the crystal's structure and ground state.", "r²SCAN puts Cu's and Ag's filled d levels too high, so such a compound's gap is typically 0.8 to 1.5 eV too narrow, and can close."], "caution": "Some of these results are doubtful; see the notes after them.", "structure": {"cell": {"a": 10.792, "b": 5.8, "c": 6.795, "beta": 111.9}, "sites": [["K", "2a", 0, 0, 0], ["Ag", "2d", 0, 0.5, 0.5], ["Re", "4i", 0.2113, 0, 0.6837], ["O", "4i", 0.1611, 0, 0.4105], ["O", "4i", 0.3836, 0, 0.7936], ["O", "8j", 0.1452, 0.241, 0.7609]], "relaxed_in": "r²SCAN", "starting_structure": "a calculated one from the Alexandria database"}, "values": {"refractive_index_at_long_wavelengths": 1.92, "electronic_permittivity": 3.68, "refractive_index_at_589_nm": 1.97, "refractive_index_at_589_nm_by_polarisation": {"nearly perpendicular to the ab plane": 1.9, "along b": 1.99, "at 4° from a": 2.0}, "birefringence_at_long_wavelengths": 0.083, "birefringence_at_589_nm": 0.099, "abbe_number": 26, "onset_of_direct_absorption_at_1_per_μm_eV": 4.21, "onset_above_band_gap_eV": 0.08, "onset_of_direct_absorption_at_10_per_μm_eV": 4.58, "direct_absorption_at_589_nm_per_μm": 0, "efficiency_of_an_ideal_solar_cell_0.5_μm_thick_by_direct_absorption_percent": 0.0}, "ground_state": {"method": "r²SCAN", "program": "dft", "energy_above_hull_meV_per_atom": 48, "magnetic_order": "none"}, "notes_on_the_results": {"notes": ["Every transition is moved up by 1.21 eV, which makes the least direct gap 4.16 eV, as in HSE06. The band gap in HSE06 is 4.14 eV, and without phonons nothing is absorbed between the two.", "The transition across r²SCAN's least direct gap, at the zone-boundary point k = (0.5, 0.5, −0.5), is forbidden or nearly so: its Kane energy 2|p|²/m is under 0.01 eV. The first transition at that point whose mean Kane energy is 1 eV or more lies 2.42 eV higher.", "Some polarisation reaches 1 per μm at 4.19 eV, and at 4.61 eV all of them do, a spread of 0.42 eV. The first polarisation lies at 22° from a and the last nearly perpendicular to the ab plane, 75° apart.", "Up to 11 eV, the mean ε₂, smoothed by 0.1 eV, has 6 peaks, of which the lowest in energy and the most prominent are 2.4 at 4.7 eV, 6.9 at 6.6 eV, 4.2 at 8.7 eV and 5.3 at 10.0 eV.", "Spin–orbit coupling, which is left out, narrows the least direct gap by 0.06 eV, and may move the onsets by as much."]}, "run_times": {"this_property": ["HSE06 single point with band energies (12 atoms, 48 k-points, bands at 3 k-points): 23 s on 16 vCPUs (Intel Xeon).", "r²SCAN single point with independent-particle optics (12 atoms, 100 k-points, 104 bands, k·p interpolation between the k-points): 71 s on 4 vCPUs (Intel Xeon).", "r²SCAN single point with independent-particle optics (12 atoms, 100 k-points, 1 k-point for the optics, 31 empty bands): 25 s on 4 vCPUs (Intel Xeon).", "Together these used 13 vCPU-minutes."]}}